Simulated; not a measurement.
{"formula": "Sr3Ti2O7", "space_group": "I4/mmm", "property": "point defect", "of": {"defect": "Ti on Sr's site", "site": ["Sr", "4e", 0, 0, 0.1843]}, "method": {"name": "HSE06 supercell at one k-point, with the atoms relaxed from where r²SCAN left them after a search in PBEsol, and corrected for its size, with r²SCAN's changes of energy in a larger supercell of 240 atoms", "program": "VASP 6.6.1, with our DFT code for the band gap and the permittivities, and pydefect 0.10.1 for the correction", "known_error": "This sort of defect wasn't checked systematically, but donors' levels deeper than 0.1 eV were 0.3 eV from measured ones on average, and anion vacancies' 0.5 eV; those tests had no larger supercell and no relaxation in the hybrid."}, "notes": ["Where Ti has a partly filled d or f shell, its levels are less sure, since its starting structures and spins come from semilocal functionals, and a hybrid too can misplace such a shell.", "Only the nearest neighbours are listed, so longer bonds may be left out. An element's sites are numbered in the order in which the structure lists them.", "In such a compound of Ti, HSE06's gap may be too wide as well as too narrow, and the levels' depths err with it.", "The remaining notes are on the crystal's structure and ground state.", "The gap in r²SCAN is typically 20 to 30% too narrow, by our tests."], "caution": "Some of these results are doubtful; see the notes after them.", "values": {"host_band_gap_eV": 3.46, "stable_charges": null, "transition_levels": [{"charges": "+2/+1", "above_valence_band_eV": null, "below_conduction_band_eV": null}, {"charges": "+1/0", "above_valence_band_eV": null, "below_conduction_band_eV": null}]}, "structure": {"cell": {"a": 3.902, "c": 20.343}, "sites": [["Sr", "2a", 0, 0, 0], ["Sr", "4e", 0, 0, 0.1843], ["Ti", "4e", 0, 0, 0.4024], ["O", "2b", 0, 0, 0.5], ["O", "4e", 0, 0, 0.3064], ["O", "8g", 0, 0.5, 0.0961]], "relaxed_in": "r²SCAN", "starting_structure": "a measured one from the Crystallography Open Database"}, "ground_state": {"method": "r²SCAN", "program": "our DFT code", "energy_above_hull_meV_per_atom": 0, "magnetic_order": "none"}, "notes_on_the_results": {"notes": ["Charges from +2 to 0 were calculated, in a supercell of 108 atoms whose images lie 11.7 Å apart. There, at one mean-value k-point, away from Γ, VASP relaxed 30 defect structures with PBEsol, and then, with r²SCAN, the best at each charge that the defect held. A relaxation stops, often at its first step in the second functional, once it is predicted to gain under 4 meV more in the first or 8 meV in the second, and that gain is counted. One that runs out of steps may have up to 50 meV left. The size correction (after Kumagai and Oba) uses a static permittivity of 28 to 183 by axis. Each of two sites of Sr had its own search through the charges. The numbers here are for the site Sr2, on which the defect costs least in PBEsol at a charge of +2.", "VASP then relaxed the perfect cell and four of the defect's structures in HSE06, on the same lattice. The perfect cell's atoms moved by up to 0.01 Å, which gained 0.03 eV, and the defect's structures were given the same moves beforehand. The valence-band top is the perfect cell's highest level, moved by r²SCAN's step from its k-point to the true top. The gap of 3.46 eV is HSE06's by our DFT code on r²SCAN's structure, plus the 0.02 eV by which relaxing widened it at the cell's k-point.", "With r²SCAN, VASP also relaxed the states that are stable or nearly so in a larger supercell, of 240 atoms whose images lie 15.3 Å apart, and corrected them likewise. That changed their energies by 0.00 eV at +2 and −0.01 eV at +1. HSE06 wasn't run in that cell, and its energies at those charges are given the same changes.", "As the Fermi level rises through the gap, the defect's charge seems to go from +2 to +1, then 0. (+2/+1) isn't settled: at a charge of +1, the study in r²SCAN, with self-interaction taken out, traps its electron, and the hybrid binds it less than that study does, and by under 0.6 eV if at all, starting from a structure from that study. (+1/0) isn't settled: at a charge of +1, the study in r²SCAN, with self-interaction taken out, traps its electron, and the hybrid binds it less than that study does, and by under 0.6 eV if at all, starting from a structure from that study. It isn't known whether the defect can turn negative.", "Counting from the valence-band top, the study from r²SCAN's energies, in HSE06's gap of 3.44 eV on r²SCAN's structure, has (+2/+1) at 3.13 eV; (+1/0) not settled. That study's energy at a charge of +1 isn't plain r²SCAN's, whose self-interaction tends to spread a carrier. The trapped electron's energy is taken from its orbital, as calculated in the same structure without that carrier.", "At a charge of +2, it has 6 O at 1.77 to 2.32 Å, where Sr had 9 O at 2.50 to 2.77 Å (of which 3 O are now 3.41 to 3.60 Å away), and lies 0.7 Å off the site, and one O atom has moved 0.9 Å towards the defect's site.", "At a charge of 0 the run of a structure that isn't among the stable ones in r²SCAN didn't finish soundly, and is left out.", "The defect's own relaxation in HSE06 gained 0.05 eV at +2. With self-interaction taken out, the study in r²SCAN traps an electron 0.31 eV from the conduction-band bottom, at a charge of +1. Methods can differ by half an eV or more on such a carrier, even on one structure.", "The levels on the other site are only for information, and are from r²SCAN's energies in the first supercell, counted from HSE06's valence-band top. On Sr1 it costs 2.03 eV more in mid-gap, and has (+2/+1) at 2.56 eV; (+1/0) not settled. So a lower state on another site may have been missed.", "These further numbers aren't settled. A state at a charge of +1 isn't counted, since a carrier is bound less than in r²SCAN with its self-interaction taken out. If it is counted, then by HSE06's own states, at +2 and +1, (+2/+1) lies 0.16 eV below the conduction-band bottom."]}, "run_times": {"this_property": ["Our DFT code, r²SCAN single point (12 atoms, 64 k-points): 7 s on 4 vCPUs (AMD EPYC).", "Our DFT code, HSE06 single point with band energies (12 atoms, 64 k-points, bands at 4 k-points): 12 min on 16 vCPUs (AMD EPYC).", "Our DFT code, r²SCAN single point with band energies (12 atoms, 144 k-points, bands at 4 k-points): 9 s on 4 vCPUs (AMD EPYC).", "Our DFT code, r²SCAN DFPT Γ-point phonons, permittivity and Born charges with their ground state (12 atoms, 100 k-points, further k-points of its own for the field's response): 16 s on 16 vCPUs (AMD EPYC).", "pydefect, finite-size charge corrections, 29 runs: 2 to 10 s each on 4 vCPUs, summing to 1.7 min.", "Its runs, timed or not, include those on the perfect crystal, and the semilocal search for the defect's structures."]}}